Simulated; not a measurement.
{"formula": "Zr4NiRu", "space_group": "I422", "property": "plasma frequency and Fermi velocity", "method": {"name": "r²SCAN", "program": "The DFT code and BoltzTraP2 26.3.1", "known_error": "In our tests on 28 metals, its plasma frequencies missed the measured ones by 13% in the median and were mostly too high, most of all in the magnets Fe and FeSn, at 1.7 and 2.6 times the measured."}, "notes": ["BoltzTraP2 interpolated the bands from 405 irreducible k-points. The sums over the Fermi surface are at 300 K, without spin–orbit coupling. The plasma frequency is Drude's, unscreened. All electrons are taken to have one mean free path λ, which isn't calculated. Correlations that make electrons heavier are left out."], "structure": {"cell": {"a": 6.417, "c": 5.63}, "sites": [["Zr", "8j", 0.1727, 0.6727, 0.25], ["Ni", "2a", 0, 0, 0], ["Ru", "2b", 0, 0, 0.5]], "relaxed_in": "r²SCAN", "starting_structure": "a calculated one, made by putting other elements into a structure from the Materials Project or the Crystallography Open Database and relaxing it with the learned potential PET-OMat"}, "values": {"plasma_frequency_eV": 2.91, "rms_fermi_velocity_1e5_m_per_s": 2.14, "resistivity_times_mean_free_path_1e-16_ohm_m2": 14.1, "lowest_plasma_frequency_eV": 2.86, "highest_plasma_frequency_eV": 3.0, "resistivity_times_mean_free_path_along_best_axis_1e-16_ohm_m2": 13.9, "resistivity_times_mean_free_path_along_worst_axis_1e-16_ohm_m2": 14.4}, "ground_state": {"method": "r²SCAN", "program": "dft", "energy_above_hull_meV_per_atom": 53, "magnetic_order": "none"}, "notes_on_the_results": {"notes": ["The plasma frequency is 2.86 eV in the ab plane and 3.00 along c, with a root mean square of 2.91. On their own k-mesh, these sums have 1.37 states per eV and atom at the Fermi level.", "The resistivity times λ is 13.9 × 10⁻¹⁶ Ω m² in the ab plane and 14.4 along c, with a harmonic mean of 14.1."]}, "run_times": {"this_property": ["r²SCAN single point with band energies, 2 runs (6 atoms, 360 k-points): 17 s (bands at 75 k-points) and 21 s (bands at 163 k-points) on 4 vCPUs (AMD EPYC).", "r²SCAN single point with band energies, 3 runs (6 atoms, 360 k-points): from 12 s to 15 s (both of those: bands at 320 k-points) on 16 vCPUs (AMD EPYC), summing to 41 s.", "BoltzTraP2, band interpolation and Boltzmann transport, 3 runs (6 atoms): from 5 s (5 bands, 75 irreducible k-points) to 6 s (6 bands, 405 irreducible k-points) on 4 vCPUs (AMD EPYC), summing to 16 s.", "Together these used 15 vCPU-minutes."]}}